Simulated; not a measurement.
{"formula": "K3Ba2US6", "space_group": "C2/m", "property": "magnetic ground state among collinear orders", "method": {"name": "r²SCAN+rVV10", "program": "dft", "known_error": "On compounds of Ce, Yb and the actinides in our tests, it told rightly whether a magnet has a net moment or is an antiferromagnet in 29 of 41, and gave moments to 30 of 43 that have no magnetic order. Its competing phases and elements may have used any of our builds. Put on one zero, their energies agreed within 0.13 meV per atom in nine of ten, but about one magnetic run in fifty ended in another state."}, "notes": ["The moments are spins alone, and a site's is that within a sphere whose radius is about 0.4 of its atom's shortest bond.", "A label such as S1 counts that element's sites, in the structure's order.", "The values with spin–orbit coupling rest on a further run, with no atom moved and the spins started along c. All the others leave it out. A small change in an actinide's spin doesn't show that the coupling matters little.", "A partly filled 5f shell has several states in r²SCAN, and a calculation can end in one that is up to 0.1 eV per atom above the lowest, with another gap and another ranking of the magnetic orders.", "The moments on uranium are the spins alone, without the orbital moment, which opposes the spin and is usually as large or larger. The real moments on uranium, and their order, may be quite different, or they may vanish.", "r²SCAN puts the filled 5f levels of uranium too high and the empty ones too low, so the real gap may be much wider than r²SCAN's.", "With spin–orbit coupling a gap in r²SCAN+rVV10 is usually too narrow, so it needn't be nearer the real one than the gap without."], "caution": "Some of these results are doubtful; see the notes after them.", "structure": {"cell": {"a": 7.605, "b": 13.149, "c": 7.623, "beta": 109.74}, "sites": [["K", "2a", 0, 0, 0], ["K", "4g", 0, 0.3306, 0], ["Ba", "4h", 0, 0.1663, 0.5], ["U", "2d", 0, 0.5, 0.5], ["S", "4i", 0.2856, 0, 0.7104], ["S", "8j", 0.2152, 0.3561, 0.714]], "relaxed_in": "r²SCAN+rVV10", "starting_structure": "a calculated one from the Alexandria database"}, "values": {"magnetic_order": "antiferromagnetic", "kind_of_order_is_decided_in_this_method": false, "net_moment_μB_per_formula_unit": 0.0, "site_moments_μB": {"U": [1.21, -1.21], "S1": [0.05, -0.05], "S2": [0.04, -0.04]}, "with_spin_orbit": {"sizes_of_spin_moments_μB": {"U": 1.1}}, "without_it_on_the_same_k_points": {"sizes_of_spin_moments_μB": {"U": 1.21}}, "list_of_orders": [{"order": "the ground state's order (spins opposed in none of the U–U pairs at 7.59 Å and all at 7.62 Å)", "energy_meV_per_magnetic_atom": -0.3}, {"order": "spins opposed in all of the U–U pairs at 7.59 Å and all at 7.62 Å", "energy_meV_per_magnetic_atom": -0.3}, {"order": "spins opposed in half of the U–U pairs at 7.59 Å and none at 7.62 Å", "energy_meV_per_magnetic_atom": -0.2}, {"order": "spins opposed in all of the U–U pairs at 7.59 Å and none at 7.62 Å", "energy_meV_per_magnetic_atom": -0.2}, {"order": "parallel spins", "energy_meV_per_magnetic_atom": 0}]}, "ground_state": {"method": "r²SCAN+rVV10", "program": "dft", "energy_above_hull_meV_per_atom": 0}, "notes_on_the_results": {"notes": ["By their coarse meshes of k-points, the list's energies can be several meV off.", "The magnetic order is undecided, since the lowest states are too close to rank with confidence. One of them has a net moment of 1.0 μB per formula unit, and the values are for another. Spins are parallel out to 7.60 Å, and opposed in all of the U–U pairs at 7.62 Å and in all at 8.76 Å. The spins form alternating (001) layers, 7.2 Å apart. With its spins parallel, the net moment is 1.00 μB per formula unit, which counts the spin outside the spheres too. The spins lie 7.6 Å or more apart and hardly couple, so they would be paramagnetic at all but the lowest temperatures.", "This is the lowest state found from seven collinear starts. The list's distances and energies, per U, are from rougher runs with fewer k-points, on the structure relaxed from parallel spins. With the full k-points, and relaxed only where that promised a gain, this state lies 0.3 meV per U below parallel spins. Relaxing this order promised next to no gain, so its structure is the one to which the parallel start relaxed. In the rougher runs, an opposed order at −0.3 meV per U has a gap in r²SCAN+rVV10 that is 0.05 eV wider than parallel spins'. The list leaves out further states, from −0.2 up."]}}